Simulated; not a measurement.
{"formula": "C14H18Br2HgN2", "space_group": "P-1", "property": "Bader charges", "method": {"name": "r²SCAN+rVV10, with Bader's analysis of the density", "program": "our DFT code", "known_error": "In our tests on over 100 crystals, our DFT code's and VASP's mean charges of an element differed by 0.01 e in the median, and by about 0.3 e at most, in perchlorates, where our DFT code's match a calculation with all the electrons."}, "notes": ["Sites are numbered by element in the order of the structure's list, and are given only where an element's atoms differ by 0.05 e or more.", "A Bader charge is not an oxidation state: in a salt it's usually smaller, and in an alloy it also counts how the atoms share the space.", "Our own script averages the atoms' charges, and gives any maximum of the density on a bond between two like atoms of a non-metal or metalloid to those atoms.", "The values leave out spin–orbit coupling.", "The remaining notes are on the crystal's structure and ground state.", "In a crystal of molecules, the gap in r²SCAN+rVV10 was typically 35 to 45% narrower than by G₀W₀ in our tests."], "values": {"mean_charges_e": {"N": -1.33, "H": 0.05, "Hg": 0.76, "C": 0.14, "Br": -0.47}, "charges_of_unlike_sites_e": {"H1": 0.06, "H2": 0.06, "H3": 0.08, "H4": 0.08, "H5": 0.04, "H6": 0.07, "H7": 0.04, "H8": 0.04, "H9": 0.07, "H10": 0.04, "H11": 0.04, "H12": 0.03, "H13": 0.06, "H14": 0.02, "H15": 0.05, "H16": 0.01, "H17": 0.03, "H18": 0.03, "C1": -0.03, "C2": -0.03, "C3": 0.52, "C4": 0.01, "C5": 0.53, "C6": 0.02, "C7": 0.53, "C8": 0.0, "C9": 0.0, "C10": 0.52, "C11": -0.01, "C12": -0.03, "C13": -0.02, "C14": -0.02}, "mean_basin_volumes_Å3": {"N": 13.8, "H": 6.8, "Hg": 25.4, "C": 10.1, "Br": 39.4}}, "structure": {"cell": {"a": 7.914, "b": 8.723, "c": 12.23, "alpha": 77.03, "beta": 86.16, "gamma": 75.74}, "sites": [["N", "2i", 0.039, 0.2925, 0.0653], ["N", "2i", 0.0653, 0.0724, 0.33], ["H", "2i", 0.0091, 0.6443, 0.4595], ["H", "2i", 0.0421, 0.887, 0.1794], ["H", "2i", 0.2005, 0.8448, 0.6527], ["H", "2i", 0.2274, 0.6242, 0.9203], ["H", "2i", 0.2751, 0.9598, 0.835], ["H", "2i", 0.3017, 0.2013, 0.0432], ["H", "2i", 0.3154, 0.151, 0.4668], ["H", "2i", 0.3408, 0.143, 0.7893], ["H", "2i", 0.3287, 0.9735, 0.3175], ["H", "2i", 0.3207, 0.538, 0.4075], ["H", "2i", 0.3214, 0.2312, 0.5855], ["H", "2i", 0.3991, 0.0193, 0.5937], ["H", "2i", 0.3788, 0.6325, 0.1644], ["H", "2i", 0.36, 0.8415, 0.1116], ["H", "2i", 0.4019, 0.6379, 0.4949], ["H", "2i", 0.4173, 0.0124, 0.9177], ["H", "2i", 0.4362, 0.701, 0.0236], ["H", "2i", 0.4523, 0.674, 0.3498], ["Hg", "2i", 0.0955, 0.3468, 0.242], ["C", "2i", 0.0251, 0.7655, 0.4234], ["C", "2i", 0.019, 0.8339, 0.1113], ["C", "2i", 0.0927, 0.9517, 0.639], ["C", "2i", 0.1206, 0.1044, 0.5919], ["C", "2i", 0.1236, 0.6886, 0.9678], ["C", "2i", 0.1511, 0.1473, 0.9216], ["C", "2i", 0.1728, 0.2132, 0.0117], ["C", "2i", 0.1603, 0.7505, 0.0568], ["C", "2i", 0.1909, 0.7889, 0.3926], ["C", "2i", 0.2035, 0.9466, 0.3449], ["C", "2i", 0.3044, 0.0603, 0.8632], ["C", "2i", 0.2994, 0.1269, 0.5581], ["C", "2i", 0.3499, 0.6525, 0.4116], ["C", "2i", 0.344, 0.7307, 0.0906], ["Br", "2i", 0.1975, 0.4968, 0.7058], ["Br", "2i", 0.4233, 0.2941, 0.2379]], "relaxed_in": "r²SCAN+rVV10", "starting_structure": "a measured one from the Crystallography Open Database"}, "ground_state": {"method": "r²SCAN+rVV10", "program": "our DFT code", "energy_above_hull_meV_per_atom": 159, "magnetic_order": "none"}, "notes_on_the_results": {"notes": ["The remaining notes are on the crystal's structure and ground state.", "Its volume ends 9% smaller than in the measured structure from which it began. The calculation leaves out thermal and zero-point expansion."]}, "run_times": {"this_property": ["Our DFT code, r²SCAN+rVV10 single point with Bader charges (74 atoms, 60 k-points): 42 s on 16 vCPUs (AMD EPYC)."]}}